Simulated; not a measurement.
{"material": "amorphous Al₃O₃N", "defect": "C in place of N", "method": "These results are calculated by density functional theory, in the hybrid HSE06 unless a key names another functional. The film is modelled by 6 periodic cells, with no surface, which were chosen from 12 for a low energy and a wide gap. First the learned potential PET-MAD-S 1.6 quenched them from the melt at about 60 K/ps, with springs to keep hot anions from pairing. r²SCAN then aged each by keeping whichever of over 100 local disturbances lowered it, and r²SCAN+rVV10 relaxed it to zero stress. Plain r²SCAN then relaxed its atoms once more. Each site is a random N atom of a cell. The film only relaxes about the defect, and isn't melted or annealed with it, so an impurity that was there during growth may be bonded otherwise. Our plane-wave PAW DFT code relaxed each charge at fixed volume and spin, first in r²SCAN (500 eV) from distorted starts and from the neighbouring charges' structures, and then in HSE06 (450 eV) from the best of those, at the k-point (¼, ¼, ¼), with Γ too for the band edges. Spin–orbit coupling and zero-point motion are left out. Charged cells have Kumagai and Oba's correction, and vertical levels that of Gake et al., both in our own code, with the film's dielectric constants from perturbation theory in r²SCAN, at Γ in one to three of its cells.", "known_error": "In our tests, mostly on vacancies, H and main-group guests in oxides and nitrides, a site's thermodynamic level in HSE06 moved by 0.05 eV in VASP at the same structures (root mean square), by 0.2 in a cell four times as large, and by 0.2 with 60% more starts, which moved a mean of six sites by 0.1. Most hardly moved, and a few by 1 eV or more. Those starts moved HSE06's vertical levels by 0.4 eV, and formation energies in both HSE06 and r²SCAN by 0.2, apart from two sites in Si₃N₄. Where we compared them, HSE06's gaps of such cells lay from about 1.5 eV under measured ones (SiO₂ and AlN) to about 1 over (Nb₂O₅), so whether a level near an edge is in a real film's gap isn't settled.", "check_against_measurements": "We found no measured level of an identified defect in an amorphous nitride. In HSE06, eleven vertical levels in amorphous oxides were 0.9 eV from measured absorption, photoemission and detrapping energies (root mean square), which misses our bar of 0.6, though an absorption also has the attraction that these leave out. The error in a change was 1.2 eV, against 2.1 for predicting none. HSE06's thermodynamic levels in two silicate glasses failed against redox potentials in melts: under 80% of pairs were in order, and changes were worse than predicting none. A melt compensates each charge and these cells don't, and the errors follow the defect's charge, by about 1 eV for each unit.", "definitions": "A level is the Fermi level at which two relaxed charges are equal in energy, whatever barrier lies between them. A vertical level keeps the atoms of its first charge, and has no attraction between electron and hole. Each method's edges are its own highest filled and lowest empty levels of the same cell with nothing added. They can be tail states, and they and the film's own traps can lie on the miscoordinated atoms that a fast quench leaves. U is the level at which a charge gains an electron less that at which it loses one. It is given only at sites where every carrier is on or beside the defect, so its mean needn't be the difference of the mean levels. A carrier counts as spread if under about half of it lies in a sphere of 15 atoms' volume. So small a cell can't hold a shallow, hydrogen-like state. A state with no unpaired electron is spin-restricted. Each method has its own state of each charge, which is the lowest that it found, except that one with a spread carrier has to be 0.7 eV lower to count, and one with a carrier trapped elsewhere 0.5 eV. Charges that weren't tried can be lower, as the film itself can trap further carriers. A bond is any contact within 0.45 Å of the covalent radii's sum that no third atom bridges at over 80°. Formation energies have the Fermi level at the method's own valence edge, and exchange atoms with graphite and N₂ molecules. They leave out what the glass itself gained, where undoing the defect shows a gain.", "charges_tried": ["+2", "+1", "0", "−1"], "sites": 6, "levels": [{"charges": "+2/+1", "above_valence_edge_in_hse06_ev": {"mean": 1.18, "standard_deviation": 0.47, "sites": 6}, "below_conduction_edge_in_hse06_ev": {"mean": 3.39, "standard_deviation": 0.48, "sites": 6}, "above_valence_edge_by_site_in_hse06_ev": [0.97, 1.76, 1.67, 0.52, 0.94, 1.2], "above_valence_edge_in_r2scan_ev": {"mean": 0.5, "standard_deviation": 0.43, "sites": 6}}, {"charges": "+1/0", "above_valence_edge_in_hse06_ev": {"mean": 1.8, "standard_deviation": 0.88, "sites": 6}, "below_conduction_edge_in_hse06_ev": {"mean": 2.77, "standard_deviation": 0.64, "sites": 6}, "above_valence_edge_by_site_in_hse06_ev": [1.83, 1.52, 3.29, 1.71, 1.92, 0.55], "above_valence_edge_in_r2scan_ev": {"mean": 0.95, "standard_deviation": 0.84, "sites": 6}}, {"charges": "0/−1", "above_valence_edge_in_hse06_ev": {"mean": 2.14, "standard_deviation": 0.23, "sites": 6}, "below_conduction_edge_in_hse06_ev": {"mean": 2.43, "standard_deviation": 0.39, "sites": 6}, "above_valence_edge_by_site_in_hse06_ev": [2.24, 2.04, 2.25, 1.76, 2.46, 2.11], "above_valence_edge_in_r2scan_ev": {"mean": 1.55, "standard_deviation": 0.23, "sites": 6}}, {"charges": "+2/0", "above_valence_edge_in_hse06_ev": {"mean": 1.49, "standard_deviation": 0.55, "sites": 6}, "below_conduction_edge_in_hse06_ev": {"mean": 3.08, "standard_deviation": 0.36, "sites": 6}, "above_valence_edge_by_site_in_hse06_ev": [1.4, 1.64, 2.48, 1.12, 1.43, 0.87], "above_valence_edge_in_r2scan_ev": {"mean": 0.73, "standard_deviation": 0.52, "sites": 6}}, {"charges": "+1/−1", "above_valence_edge_in_hse06_ev": {"mean": 1.97, "standard_deviation": 0.49, "sites": 6}, "below_conduction_edge_in_hse06_ev": {"mean": 2.6, "standard_deviation": 0.32, "sites": 6}, "above_valence_edge_by_site_in_hse06_ev": [2.03, 1.78, 2.77, 1.74, 2.19, 1.33], "above_valence_edge_in_r2scan_ev": {"mean": 1.25, "standard_deviation": 0.47, "sites": 6}}], "vertical_levels": [{"from_charge": "+2", "to_charge": "+1", "above_valence_edge_in_hse06_ev": {"mean": 2.83, "standard_deviation": 0.67, "sites": 6}, "below_conduction_edge_in_hse06_ev": {"mean": 1.74, "standard_deviation": 0.63, "sites": 6}, "above_valence_edge_by_site_in_hse06_ev": [2.45, 3.57, 3.67, 1.94, 2.58, 2.78]}, {"from_charge": "+1", "to_charge": "+2", "above_valence_edge_in_hse06_ev": {"mean": -0.35, "standard_deviation": 0.33, "sites": 5}, "below_conduction_edge_in_hse06_ev": {"mean": 4.9, "standard_deviation": 0.25, "sites": 5}, "above_valence_edge_by_site_in_hse06_ev": [null, 0.05, -0.02, -0.56, -0.6, -0.62], "notes_on_hse06": ["At 1 of the 6 sites there is no value, as a carrier lay away from the defect, the orbital nearest the gap wasn't the defect's, the changed state wasn't found on it, or a calculation failed. The mean leaves such sites out.", "At 4 of the 6 sites it lies within the valence band."]}, {"from_charge": "+1", "to_charge": "0", "above_valence_edge_in_hse06_ev": {"mean": 5.11, "sites": 1}, "below_conduction_edge_in_hse06_ev": {"mean": -0.44, "sites": 1}, "above_valence_edge_by_site_in_hse06_ev": [5.11, null, null, null, null, null], "notes_on_hse06": ["At 1 of the 6 sites it lies within the conduction band.", "At 5 of the 6 sites there is no value, as a carrier lay away from the defect, the orbital nearest the gap wasn't the defect's, the changed state wasn't found on it, or a calculation failed. The mean leaves such sites out."]}, {"from_charge": "0", "to_charge": "+1", "above_valence_edge_in_hse06_ev": {"mean": -0.33, "standard_deviation": 0.36, "sites": 3}, "below_conduction_edge_in_hse06_ev": {"mean": 4.71, "standard_deviation": 0.3, "sites": 3}, "above_valence_edge_by_site_in_hse06_ev": [-0.38, null, null, null, 0.05, -0.66], "notes_on_hse06": ["At 2 of the 6 sites it lies within the valence band.", "At 3 of the 6 sites there is no value, as a carrier lay away from the defect, the orbital nearest the gap wasn't the defect's, the changed state wasn't found on it, or a calculation failed. The mean leaves such sites out."]}, {"from_charge": "0", "to_charge": "−1", "above_valence_edge_in_hse06_ev": {"mean": 3.54, "standard_deviation": 0.37, "sites": 6}, "below_conduction_edge_in_hse06_ev": {"mean": 1.03, "standard_deviation": 0.52, "sites": 6}, "above_valence_edge_by_site_in_hse06_ev": [3.66, 3.43, 3.45, 3.02, 4.17, 3.52]}, {"from_charge": "−1", "to_charge": "0", "above_valence_edge_in_hse06_ev": {"mean": 0.77, "standard_deviation": 0.35, "sites": 6}, "below_conduction_edge_in_hse06_ev": {"mean": 3.8, "standard_deviation": 0.15, "sites": 6}, "above_valence_edge_by_site_in_hse06_ev": [0.91, 0.88, 1.11, 0.6, 0.97, 0.14]}], "u_by_charge_in_hse06_ev": {"+1": {"mean": 0.63, "standard_deviation": 0.88, "sites": 6}, "0": {"mean": 0.34, "standard_deviation": 0.84, "sites": 6}}, "states_in_hse06": [{"charge": "+2", "sites_by_where_its_carriers_lie": {"on or beside the defect": 6}, "sites_where_it_is_the_lowest_of_the_charges_tried_somewhere_in_the_gap": 6, "sites_by_unpaired_electrons": {"1": 6}, "sites_by_element_with_most_spin": {"C": 5, "N": 1}, "sites_with_a_new_bond_between_anions": {"C–O": 4, "C–N": 2}, "spin_on_the_added_C_where_the_state_has_unpaired_electrons": {"mean": 0.54, "standard_deviation": 0.12, "sites": 6}, "bonds_of_the_added_C": {"Al": {"mean_number": 3.2, "mean_length_angstrom": 2.08}, "O": {"mean_number": 0.7, "mean_length_angstrom": 1.42}, "N": {"mean_number": 0.3, "mean_length_angstrom": 1.49}}, "formation_energy_in_r2scan_ev": {"mean": 3.02, "standard_deviation": 0.99, "sites": 6}}, {"charge": "+1", "sites_by_where_its_carriers_lie": {"on or beside the defect": 6}, "sites_where_it_is_the_lowest_of_the_charges_tried_somewhere_in_the_gap": 4, "sites_by_unpaired_electrons": {"0": 6}, "sites_with_a_new_bond_between_anions": {"C–O": 5, "C–N": 1}, "bonds_of_the_added_C": {"Al": {"mean_number": 3.3, "mean_length_angstrom": 1.98}, "O": {"mean_number": 0.8, "mean_length_angstrom": 1.6}, "N": {"mean_number": 0.2, "mean_length_angstrom": 1.66}}, "formation_energy_in_r2scan_ev": {"mean": 3.52, "standard_deviation": 0.79, "sites": 6}}, {"charge": "0", "sites_by_where_its_carriers_lie": {"on or beside the defect": 6}, "sites_where_it_is_the_lowest_of_the_charges_tried_somewhere_in_the_gap": 5, "sites_by_unpaired_electrons": {"1": 6}, "sites_by_element_with_most_spin": {"C": 6}, "spin_on_the_added_C_where_the_state_has_unpaired_electrons": {"mean": 0.68, "standard_deviation": 0.06, "sites": 6}, "bonds_of_the_added_C": {"Al": {"mean_number": 3.8, "mean_length_angstrom": 1.97}}, "formation_energy_in_r2scan_ev": {"mean": 4.47, "standard_deviation": 0.32, "sites": 6}}, {"charge": "−1", "sites_where_it_is_the_lowest_of_the_charges_tried_somewhere_in_the_gap": 6, "sites_by_unpaired_electrons": {"0": 6}, "bonds_of_the_added_C": {"Al": {"mean_number": 4.0, "mean_length_angstrom": 1.92}}, "formation_energy_in_r2scan_ev": {"mean": 6.02, "standard_deviation": 0.31, "sites": 6}}], "film": {"cells": 6, "atoms_in_a_cell": {"Al": 48, "N": 16, "O": 48}, "atoms_of_all_its_cells_by_number_of_bonds_in_r2scan": {"Al": {"4": 186, "5": 93, "6": 9}, "N": {"3": 4, "4": 92}, "O": {"2": 8, "3": 255, "4": 25}}, "density_in_r2scan_rvv10_g_per_cm3": 3.16, "static_dielectric_constant_in_r2scan": 9.03, "electronic_dielectric_constant_in_r2scan": 3.19, "gap_in_hse06_ev": 4.57, "gap_in_r2scan_ev": 3.68, "cells_found_to_trap_one_hole_stably_with_nothing_added_in_hse06": "6 of 6", "level_of_that_hole_above_valence_edge_in_hse06_ev": {"mean": 0.97, "standard_deviation": 0.38, "sites": 6}, "cells_found_to_trap_one_electron_stably_with_nothing_added_in_hse06": "0 of 6"}, "run_times": ["a batch of r²SCAN relaxations in our DFT code, 103 runs (112 atoms): 11 to 827 s each on 16 vCPUs (AMD EPYC, Intel Xeon).", "a batch of r²SCAN single points in our DFT code, 6 runs (112 atoms): 9 to 14 s each on 16 vCPUs (AMD EPYC).", "a batch of HSE06 relaxations in our DFT code, 40 runs (2 to 112 atoms): 13 to 509 s each on 16 vCPUs (AMD EPYC).", "a batch of HSE06 single points in our DFT code, 12 runs (112 atoms): 21 to 687 s each on 16 vCPUs (AMD EPYC)."]}